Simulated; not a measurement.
{"formula": "Y2S3", "space_group": "P2_1/m", "property": "Seebeck coefficient against doping and temperature", "of": {"carriers": "electrons"}, "method": {"name": "Boltzmann equation at a constant relaxation time, on r²SCAN's bands with spin–orbit coupling", "program": "The DFT code and BoltzTraP2 26.3.1", "known_error": "In our only tests with gaps over 1 eV in r²SCAN, on three oxides and TiCoSb, whose gaps reach 2.2 eV, it fell short of all 14 measured coefficients, typically by a third. Our checks add no k-points between the lines that a note describes, so a value can occasionally be off by several times what they show, above all where many bands cross near an edge, as in a supercell."}, "notes": ["Each mass is that of one parabolic band with as many electrons and the same conductivity or Seebeck coefficient.", "While one sign of carrier conducts, the coefficient depends on how the relaxation time changes with energy, and not on its length. The second set of values has scattering in proportion to the density of states, which in doped crystals missed measurements by more, nearly always falling short, and sometimes had the wrong sign.", "The highest power factor is sought among the dopings of 10¹⁷ to 10²¹ per cm³ that give the coefficient the carriers' own sign, and leave the Fermi level within 0.5 eV of the gap.", "Doping only moves the Fermi level in the static crystal's bands, which is crude at 10²¹ per cm³. Phonon drag and polarons are left out, and whether the crystal can be so doped or so heated isn't calculated.", "The remaining notes are on the crystal's structure and ground state.", "A real form can lie above another if it is made at high pressure or temperature. DFT can also misrank two forms, as r²SCAN puts rutile above anatase, and hcp Co above bcc.", "The gap in r²SCAN is typically 20 to 30% too narrow, by our tests."], "caution": "Some of these results are doubtful; see the notes after them.", "values": {"net_doping_per_cm3": [1e+18, 1e+19, 1e+20, 1e+21], "seebeck_coefficient_microvolt_per_K": {"300 K": [-466, -271, -102, -24], "600 K": [-561, -364, -181, -52], "900 K": [-620, -422, -232, -77]}, "seebeck_coefficient_with_scattering_by_density_of_states_microvolt_per_K": {"300 K": [-415, -222, -57, -11], "600 K": [-504, -308, -126, -26], "900 K": [-562, -364, -177, -39]}, "seebeck_coefficient_by_axis_microvolt_per_K": {"best conducting": {"300 K": [-480, -285, -116, -26], "600 K": [-577, -380, -195, -53], "900 K": [-632, -434, -242, -76]}, "second": {"300 K": [-446, -249, -58, -6], "600 K": [-510, -312, -119, -52], "900 K": [-563, -365, -175, -95]}, "third": {"300 K": [-407, -209, -47, 18], "600 K": [-500, -303, -130, -1], "900 K": [-560, -363, -178, -45]}}, "conductivity_over_relaxation_time_1e18_per_ohm_m_s": {"300 K": [0.034, 0.34, 2.8, 18], "600 K": [0.027, 0.27, 2.4, 17], "900 K": [0.023, 0.23, 2.2, 16]}, "conductivity_over_relaxation_time_by_axis_1e18_per_ohm_m_s": {"best conducting": {"300 K": [0.07, 0.7, 6.5, 49], "600 K": [0.063, 0.62, 6.0, 47], "900 K": [0.057, 0.57, 5.5, 45]}, "second": {"300 K": [0.026, 0.25, 1.7, 3.2], "600 K": [0.015, 0.15, 1.1, 3.4], "900 K": [0.01, 0.098, 0.81, 3.6]}, "third": {"300 K": [0.0073, 0.067, 0.29, 0.62], "600 K": [0.0035, 0.034, 0.23, 0.67], "900 K": [0.0023, 0.022, 0.18, 0.69]}}, "undoped_seebeck_coefficient_microvolt_per_K": {"900 K": -345}, "undoped_seebeck_coefficient_with_scattering_by_density_of_states_microvolt_per_K": {"900 K": -510}, "undoped_seebeck_coefficient_by_axis_microvolt_per_K": {"best conducting": {"900 K": -578}, "second": {"900 K": 168}, "third": {"900 K": 497}}, "undoped_conductivity_over_relaxation_time_1e18_per_ohm_m_s": {"900 K": 3.4e-05}, "undoped_conductivity_over_relaxation_time_by_axis_1e18_per_ohm_m_s": {"best conducting": {"900 K": 7.4e-05}, "second": {"900 K": 2.1e-05}, "third": {"900 K": 7.5e-06}}, "undoped_carriers_of_each_sign_per_cm3": {"900 K": 960000000000000.0}, "fermi_level_above_the_conduction_band_bottom_eV": {"300 K": [-0.08, -0.01, 0.08, 0.33], "600 K": [-0.22, -0.1, 0.04, 0.32], "900 K": [-0.38, -0.2, 0.0, 0.31]}, "conductivity_mass_in_electron_masses": {"300 K": [0.82, 0.84, 1.0, 1.6], "600 K": [1.0, 1.0, 1.2, 1.6], "900 K": [1.2, 1.2, 1.3, 1.7]}, "seebeck_mass_in_electron_masses": {"300 K": [0.81, 0.81, 0.79, 0.81], "600 K": [0.85, 0.85, 0.88, 0.88], "900 K": [0.89, 0.89, 0.9, 0.89]}, "highest_power_factor_over_relaxation_time_1e10_W_per_m_K2_s": {"300 K": 3.3, "600 K": 8.3, "900 K": 14}, "doping_at_that_power_factor_per_cm3": {"300 K": 4e+19, "600 K": 2e+20, "900 K": 3e+20}, "seebeck_coefficient_at_that_power_factor_microvolt_per_K": {"300 K": -157, "600 K": -139, "900 K": -153}, "gap_of_these_bands_eV": 1.87}, "structure": {"cell": {"a": 10.201, "b": 4.033, "c": 17.646, "beta": 98.63}, "sites": [["Y", "2e", 0.013, 0.25, 0.101], ["Y", "2e", 0.3112, 0.25, 0.4798], ["Y", "2e", 0.3126, 0.25, 0.7796], ["Y", "2e", 0.3757, 0.25, 0.0699], ["Y", "2e", 0.6702, 0.25, 0.7185], ["Y", "2e", 0.9513, 0.25, 0.3852], ["S", "2e", 0.1323, 0.25, 0.9687], ["S", "2e", 0.1816, 0.25, 0.3184], ["S", "2e", 0.2306, 0.25, 0.6273], ["S", "2e", 0.4484, 0.25, 0.9248], ["S", "2e", 0.4928, 0.25, 0.2319], ["S", "2e", 0.5491, 0.25, 0.5757], ["S", "2e", 0.7897, 0.25, 0.8687], ["S", "2e", 0.8619, 0.25, 0.2177], ["S", "2e", 0.8844, 0.25, 0.5327]], "relaxed_in": "r²SCAN", "starting_structure": "a measured one from the Crystallography Open Database"}, "ground_state": {"method": "r²SCAN", "program": "dft", "energy_above_hull_meV_per_atom": 9, "magnetic_order": "none"}, "notes_on_the_results": {"notes": ["The bands have a gap of 1.87 eV, against a gap of 1.87 eV without spin–orbit coupling.", "The sums count the calculated bands' states within 1.2 eV of the band edges, with BoltzTraP2's limit on the Fermi function's argument (fd._FD_XMAX) set to 60. For the second set, our script finds the mean squared velocity at each energy in bins of 0.005 meV, on up to eight randomly shifted k-meshes.", "BoltzTraP2 interpolated the bands from 344 k-points that symmetry leaves distinct, and misses further points near the edges by about 1 meV. The crystal's lattice planes lie up to 17.4 Å apart, so each k-point near a band edge was put on a line of 16 across the zone, at right angles to those planes. As a check, the sums were repeated with lines of half as many, and with a Fourier series that is smoother from one line to the next, each time with other random shifts. That changes the given tables of Seebeck coefficients and conductivities by 5% or less, with a coefficient's size taken as at least 86 μV/K and at most 500.", "The undoped values hang on the gap, and the coefficient above all on the assumption that electrons and holes have the same relaxation time. At 900 K they hold only for a perfect crystal, since a real one's defects can outnumber so few carriers. At 300 and 600 K so few carriers cross the gap that they aren't given.", "The values without an axis are for grains of all orientations side by side. In so low a symmetry the axes are the conductivity's principal ones, which are found anew at each doping and temperature. It can conduct under 5% as well along the third as it does at best, so the coefficient there is of little use.", "The remaining notes are on the crystal's structure and ground state.", "The crystal lies 9 meV per atom above another structure of this formula, one built by analogy with a form of Tm₂S₃, in space group Ia-3."]}, "run_times": {"this_property": ["r²SCAN+SOC single point with band energies, 3 runs (30 atoms, 16 k-points): from 37 s (bands at 14 k-points) to 89 s (bands at 62 k-points) on 16 vCPUs (AMD EPYC), summing to 2.9 min.", "r²SCAN+SOC single point with band energies, 2 runs (30 atoms, 16 k-points): 2.6 min (bands at 139 k-points) and 5.6 min (bands at 138 k-points) on 16 vCPUs (Intel Xeon).", "BoltzTraP2, band interpolation and Boltzmann transport, 3 runs (30 atoms, 22 bands): from 10 s (176 irreducible k-points) to 30 s (344 irreducible k-points) on 4 vCPUs (AMD EPYC), summing to 70 s.", "Together these used 3.0 vCPU-hours."]}}